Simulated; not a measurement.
{"formula": "ZnS", "space_group": "R3m", "property": "point defect", "of": {"defect": "interstitial Zn"}, "method": {"name": "DD-RSH-CAM supercell at one k-point, with the atoms held where r²SCAN left them after a search in PBEsol, and corrected for its size", "program": "VASP 6.6.1, with our DFT code for the band gap and the permittivities, and pydefect 0.10.1 for the correction", "known_error": "This sort of defect wasn't checked systematically, but donors' levels deeper than 0.1 eV were 0.4 eV from measured ones on average, and anion vacancies' 0.2 eV."}, "notes": ["Charges from +2 to −4 were calculated, in a supercell of 70 atoms whose images lie 10.1 Å apart. There, at one k-point, VASP relaxed 18 defect structures with PBEsol, and then, with r²SCAN, the best at each charge that the defect held. A relaxation stops, often at its first step in the second functional, once it is predicted to gain under 4 meV more in the first or 8 meV in the second, and that gain is counted. One that runs out of steps may have up to 50 meV left. The size correction (after Kumagai and Oba) uses a static permittivity of 8.3 to 8.7 by axis.", "Each charge's spin was chosen in PBEsol, at a k-point that splits degenerate levels, so a higher one may be the true one. Only a few of its possible places were calculated, so a lower one may have been missed. Only the nearest neighbours are listed, so longer bonds may be left out.", "The remaining notes are on the crystal's structure and ground state.", "The gap in r²SCAN is typically 20 to 30% too narrow, by our tests."], "caution": "Some of these results are doubtful; see the notes after them.", "values": {"host_band_gap_eV": 4.14, "stable_charges": [2, 1, 0], "transition_levels": [{"charges": "+2/+1", "above_valence_band_eV": 2.85, "below_conduction_band_eV": 1.29}, {"charges": "+1/0", "above_valence_band_eV": 3.08, "below_conduction_band_eV": 1.06}]}, "structure": {"cell": {"a": 3.807, "c": 46.802}, "sites": [["Zn", "3a", 0, 0, 0], ["Zn", "3a", 0, 0, 0.1334], ["Zn", "3a", 0, 0, 0.2667], ["Zn", "3a", 0, 0, 0.4001], ["Zn", "3a", 0, 0, 0.5335], ["S", "3a", 0, 0, 0.0499], ["S", "3a", 0, 0, 0.1833], ["S", "3a", 0, 0, 0.3166], ["S", "3a", 0, 0, 0.45], ["S", "3a", 0, 0, 0.5834]], "relaxed_in": "r²SCAN", "starting_structure": "a measured one from the Crystallography Open Database"}, "ground_state": {"method": "r²SCAN", "program": "our DFT code", "energy_above_hull_meV_per_atom": 0, "magnetic_order": "none"}, "notes_on_the_results": {"notes": ["VASP then ran DD-RSH-CAM on six of the defect's structures and on the perfect cell, with the atoms held. Those are the states that were stable in r²SCAN or might become so, and the hybrid hasn't tested any other charge. The valence-band top is the perfect cell's highest level, moved by r²SCAN's step from its k-point to the true top, and the gap of 4.1 eV is DD-RSH-CAM's by our DFT code. DD-RSH-CAM's share of exact exchange falls from 100% at short range to 18% at long range, which is the inverse of the crystal's electronic permittivity, and is half way between at 0.4 Å.", "As the Fermi level rises through the gap, the defect's charge goes from +2 to +1, then 0. (+2/+1) lies 2.85 eV above the valence-band top and 1.29 eV below the conduction-band bottom. (+1/0) lies 3.08 eV above the valence-band top and 1.06 eV below the conduction-band bottom. No negative state was found to be stable in the gap (though the crossing (0/−1) lies only 0.49 eV inside the conduction band).", "Counting from the valence-band top, the study from r²SCAN's energies, in HSE06's gap of 3.4 eV, has (+2/+1) at 2.25 eV; (+1/0) at 2.36 eV. That puts (+2/+1) 1.17 eV and (+1/0) 1.06 eV below HSE06's conduction-band bottom.", "At a charge of +2, it has 4 S at 2.32 Å. At a charge of +1, with one unpaired electron and 48% of the atoms' spin on one Zn, it has 5 S at 2.49 to 3.04 Å and 6 Zn at 2.63 to 2.98 Å. At a charge of 0, it has 6 Zn at 2.53 to 2.93 Å and 3 S at 2.60 Å.", "The charge +1 is stable by only 0.11 eV, which is within this method's error, so it may not be stable at all.", "Another form of this crystal is 2 meV per atom lower, so this one may be unstable to a distortion that this supercell can't hold."]}, "run_times": {"this_property": ["Our DFT code, r²SCAN DFPT permittivity and Born charges with their ground state (10 atoms, 100 k-points, 240-point k-mesh for the field's response in a reduced basis): 2.9 min on 16 vCPUs (AMD EPYC).", "Our DFT code, RPA@r²SCAN dielectric matrix at one q-point with its ground state (10 atoms, 4 k-points, 817 empty bands, 150 eV screening cutoff): 13 s on 16 vCPUs (AMD EPYC).", "Our DFT code, DD-RSH-CAM single point (10 atoms, 64 k-points): 29 s on 16 vCPUs (AMD EPYC).", "Our DFT code, r²SCAN single point (10 atoms, 64 k-points): 6 s on 4 vCPUs (Intel Xeon).", "Our DFT code, HSE06 single point (10 atoms, 64 k-points): 31 s on 16 vCPUs (Intel Xeon).", "Our DFT code, r²SCAN single point with band energies (10 atoms, 121 k-points, bands at 4 k-points): 17 s on 4 vCPUs (Intel Xeon).", "Our DFT code, r²SCAN DFPT Γ-point phonons, permittivity and Born charges with their ground state (10 atoms, 100 k-points, 240-point k-mesh for the field's response in a reduced basis): 8.2 min on 16 vCPUs (Intel Xeon).", "pydefect, finite-size charge corrections, 26 runs: 2 to 3 s each on 4 vCPUs (AMD EPYC), summing to 63 s.", "Its runs, timed or not, include those on the perfect crystal, and the semilocal search for the defect's structures."]}}